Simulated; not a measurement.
{"material": "amorphous Ti₃₀Zr₂₈Si₂₆Nb₁₆ oxide", "family": "amorphous high-κ oxides", "design": {"base": "Zr", "second": "Ti", "second_percent": 30, "third": "Nb", "third_percent": 16, "fourth": "Si", "fourth_percent": 26, "nitrogen": 0}, "nominal_atomic_percent": {"Nb": 5.19, "O": 67.53, "Si": 8.44, "Ti": 9.74, "Zr": 9.09}, "method": "One cell of this glass, which learned potentials quenched from the melt and DFT then relaxed. One cell's values scatter about the glass's. Springs kept the hot anions from pairing. So fast a quench leaves more disorder than a real glass has, and the composition may really crystallise or unmix. VASP then calculated the cells in r²SCAN+rVV10 at one k-point, without spin. A cell counts as relaxed if no force is over 0.15 eV/Å. A learned potential proposes how the ions follow a strain or a field, and directions in which it slides are pinned. That can leave one cell's modulus a fifth too high. The moduli are Voigt's averages, an upper bound. Neighbours are counted within 1.32 times the cation's usual distance to its three nearest anions, and their means are over the cations. The mean bond length averages each kind of bond's median. The formation energy is from the elements' crystals and molecules, whose runs had their own cutoff and k-meshes, with no correction. The electrons' responses are plain r²SCAN's. The spectrum is of independent electrons on a finer mesh, with the empty bands raised by HSE06's shift. Tauc's line is fitted where α is 30,000 to 200,000 per cm, and no gap is given where it ends well below the cells' lowest transitions. The index is at 633 nm, from ε∞ in a finite field, with that spectrum's dispersion.", "check_against_measurements": {"summary": "Against measurements on dense films and bulk glasses of oxides and oxynitrides, this method's mean error, and its root-mean-square error in a change, were: density 1% low and 5% (45 cases); Young's modulus 18% low and 21% (29 cases); index 1% high and 3% (34 cases); dielectric constant κ 3% low and 37% (76 cases); Tauc gap 13% low and 23% (31 cases, and 1 with no value). Over amorphous materials of all sorts, they were 1% high and 2% for 50 bond lengths, and 1% high and 13% for 53 coordination numbers. No formation energy or thermal conductivity was compared.", "properties": {"density": {"bar": "met", "least_change_taken_as_resolved": "12%"}, "Young's modulus": {"bar": "missed, with an error in a change of 21% (23% among films), against a bar of 11% and 64% for predicting no change", "least_change_taken_as_resolved": "26%"}, "refractive index": {"bar": "missed, with an error in a change of 4.1% among films, against a bar of 3.5% and 19% for predicting no change", "least_change_taken_as_resolved": "7%"}, "dielectric constant κ": {"bar": "missed, with an error in a change of 37% (45% among films), against a bar of 15% and 90% for predicting no change", "least_change_taken_as_resolved": "57%"}, "Tauc gap": {"bar": "missed, with an error in a change of 23%, against a bar of 9% and 39% for predicting no change", "least_change_taken_as_resolved": "26%"}, "mean bond length": {"bar": "missed, with an error in a change of 2.7% among films, against a bar of 2% and 22% for predicting no change", "least_change_taken_as_resolved": "4%"}, "mean coordination number": {"bar": "missed, with an error in a change of 13% (15% among films), against a bar of 10% and 69% for predicting no change", "least_change_taken_as_resolved": "17%"}}}, "atoms_in_the_cell": {"Nb": 6, "O": 69, "Si": 8, "Ti": 10, "Zr": 9}, "density_g_per_cm3": 3.7, "youngs_modulus_gpa": 72.775, "mean_coordination": 5.242, "mean_bond_length_angstrom": 1.931, "formation_energy_ev_per_atom": -3.185, "bulk_modulus_gpa": 53.941, "shear_modulus_gpa": 28.536, "failures": [], "structure_from_the_learned_potential": {"cubic_cell_side_angstrom": 11.245, "positions_angstrom": {"Nb": [[7.63, 4.03, 0.228], [7.035, 9.488, 0.607], [5.277, 5.589, 9.337], [9.256, 7.132, 7.087], [9.799, 5.242, 2.916], [0.403, 3.524, 7.853]], "O": [[8.736, 1.631, 5.62], [3.12, 7.823, 1.914], [1.251, 5.674, 0.002], [11.113, 5.235, 8.77], [6.408, 1.303, 8.863], [0.953, 4.073, 6.242], [8.542, 6.422, 3.73], [5.433, 6.116, 2.259], [0.413, 1.541, 8.56], [5.59, 5.701, 5.608], [10.663, 3.834, 1.437], [8.175, 10.765, 7.464], [7.475, 3.838, 4.789], [6.041, 3.051, 0.93], [4.289, 10.974, 5.787], [3.713, 6.512, 9.59], [5.529, 1.239, 2.975], [8.421, 8.518, 1.59], [5.106, 3.824, 3.339], [9.937, 8.672, 3.655], [7.997, 10.05, 4.67], [2.757, 5.164, 2.217], [10.036, 5.744, 6.064], [5.866, 6.836, 8.078], [0.801, 1.712, 2.603], [10.489, 6.319, 1.512], [8.127, 1.703, 3.146], [3.45, 2.496, 1.972], [8.354, 5.819, 8.117], [9.328, 0.874, 9.646], [9.727, 8.232, 8.57], [1.914, 6.488, 7.148], [2.018, 2.529, 11.011], [10.687, 10.756, 5.806], [10.929, 8.01, 6.178], [0.92, 8.508, 1.382], [9.64, 11.144, 2.012], [6.513, 9.513, 2.642], [1.987, 9.754, 5.905], [7.429, 9.803, 10.014], [10.226, 9.388, 10.881], [5.423, 3.936, 8.41], [7.742, 3.487, 9.623], [0.795, 10.169, 3.274], [3.645, 9.436, 3.739], [3.917, 2.002, 9.248], [6.336, 7.591, 4.151], [2.345, 1.213, 6.78], [0.859, 7.873, 9.678], [6.252, 5.455, 10.945], [6.7, 0.113, 0.698], [4.388, 8.377, 6.038], [3.994, 4.212, 10.681], [8.022, 4.697, 2.017], [10.615, 3.223, 10.065], [1.308, 7.644, 4.133], [2.149, 3.998, 8.855], [9.808, 3.337, 7.563], [0.334, 10.147, 8.702], [2.577, 10.98, 1.302], [9.836, 3.332, 3.756], [0.016, 1.11, 0.213], [3.536, 1.985, 4.59], [4.928, 2.006, 6.802], [7.757, 7.809, 6.258], [9.122, 5.242, 10.745], [5.536, 8.47, 0.553], [0.327, 5.444, 3.638], [8.46, 2.342, 0.728]], "Si": [[4.401, 2.341, 3.296], [3.554, 9.593, 5.379], [10.746, 1.579, 9.994], [8.484, 2.678, 4.424], [5.244, 2.303, 8.352], [3.757, 1.246, 6.005], [10.891, 8.907, 9.507], [3.014, 3.149, 9.95]], "Ti": [[9.112, 4.403, 8.917], [7.78, 0.121, 9.109], [0.212, 9.029, 4.687], [8.842, 11.096, 5.842], [6.853, 1.55, 1.747], [1.906, 1.462, 1.268], [5.864, 7.301, 6.272], [7.917, 8.576, 3.599], [2.211, 9.535, 2.315], [10.89, 4.826, 11.223]], "Zr": [[0.923, 11.097, 7.138], [10.11, 1.815, 2.028], [4.997, 8.095, 2.553], [0.706, 6.168, 5.626], [1.767, 6.269, 9.104], [6.573, 5.374, 3.872], [1.383, 6.538, 2.043], [10.351, 9.386, 1.637], [4.384, 4.526, 1.436]]}}, "structure_relaxed_by_dft": {"cubic_cell_side_angstrom": 11.266, "positions_angstrom": {"Nb": [[7.651, 4.034, 0.233], [7.062, 9.505, 0.615], [5.296, 5.608, 9.363], [9.275, 7.128, 7.101], [9.806, 5.262, 2.883], [0.422, 3.502, 7.878]], "O": [[8.796, 1.637, 5.634], [3.124, 7.838, 1.94], [1.241, 5.697, 11.258], [11.129, 5.218, 8.829], [6.435, 1.334, 8.83], [0.958, 4.037, 6.258], [8.541, 6.431, 3.732], [5.44, 6.14, 2.277], [0.425, 1.537, 8.587], [5.581, 5.725, 5.631], [10.648, 3.855, 1.41], [8.21, 10.765, 7.481], [7.485, 3.84, 4.79], [6.058, 3.062, 0.946], [4.273, 11.026, 5.799], [3.722, 6.527, 9.59], [5.533, 1.271, 3.017], [8.449, 8.52, 1.582], [5.089, 3.856, 3.35], [9.99, 8.651, 3.633], [8.065, 10.039, 4.698], [2.764, 5.18, 2.162], [10.068, 5.722, 6.098], [5.909, 6.846, 8.109], [0.798, 1.739, 2.588], [10.5, 6.341, 1.487], [8.149, 1.7, 3.165], [3.464, 2.509, 1.956], [8.378, 5.829, 8.151], [9.35, 0.864, 9.661], [9.749, 8.251, 8.561], [1.885, 6.471, 7.176], [2.019, 2.535, 11.011], [10.712, 10.757, 5.826], [10.947, 7.995, 6.171], [0.928, 8.535, 1.391], [9.661, 11.165, 2.005], [6.56, 9.52, 2.66], [1.994, 9.757, 5.93], [7.424, 9.871, 10.048], [10.23, 9.396, 10.894], [5.449, 3.964, 8.423], [7.763, 3.484, 9.654], [0.818, 10.192, 3.314], [3.648, 9.448, 3.766], [3.944, 2.019, 9.266], [6.339, 7.61, 4.174], [2.318, 1.243, 6.785], [0.853, 7.898, 9.682], [6.251, 5.448, 10.99], [6.7, 0.104, 0.748], [4.408, 8.423, 6.081], [3.998, 4.237, 10.69], [8.025, 4.698, 2.031], [10.62, 3.208, 10.076], [1.33, 7.642, 4.151], [2.163, 4.012, 8.862], [9.841, 3.339, 7.57], [0.318, 10.182, 8.725], [2.575, 11.017, 1.324], [9.853, 3.347, 3.749], [0.026, 1.1, 0.21], [3.506, 2.014, 4.588], [4.904, 2.045, 6.798], [7.771, 7.79, 6.257], [9.127, 5.247, 10.76], [5.556, 8.486, 0.569], [0.306, 5.461, 3.619], [8.455, 2.34, 0.737]], "Si": [[4.391, 2.369, 3.305], [3.564, 9.626, 5.404], [10.77, 1.567, 10.013], [8.51, 2.686, 4.439], [5.254, 2.332, 8.344], [3.733, 1.277, 6.007], [10.899, 8.93, 9.513], [3.027, 3.161, 9.961]], "Ti": [[9.132, 4.391, 8.918], [7.794, 0.14, 9.105], [0.225, 9.012, 4.7], [8.879, 11.114, 5.86], [6.856, 1.551, 1.78], [1.916, 1.476, 1.262], [5.876, 7.321, 6.297], [7.95, 8.572, 3.613], [2.211, 9.565, 2.334], [10.902, 4.846, 11.21]], "Zr": [[0.932, 11.106, 7.147], [10.124, 1.826, 2.025], [5.012, 8.115, 2.57], [0.711, 6.131, 5.632], [1.767, 6.281, 9.139], [6.573, 5.388, 3.9], [1.392, 6.556, 2.04], [10.367, 9.398, 1.629], [4.42, 4.543, 1.418]]}}, "run_times": ["melt and quench on the learned potential PET-MAD-S 1.6 (with VASP's single points, to correct its pressure), 6 runs (98 to 102 atoms): 8,837 to 13,035 s each on 4 vCPUs (AMD EPYC).", "r²SCAN+rVV10 relaxation in VASP, 6 runs (98 to 102 atoms): 673 to 1,395 s each on 16 vCPUs (AMD EPYC).", "r²SCAN response to a field in VASP, 4 runs (98 to 102 atoms): 2,240 to 3,496 s each on 16 vCPUs (AMD EPYC).", "r²SCAN+rVV10 force constants in VASP, 4 runs (98 to 102 atoms): 668 to 1,092 s each on 16 vCPUs (AMD EPYC, Intel Xeon).", "r²SCAN+rVV10 elastic constants in VASP, 6 runs (98 to 102 atoms): 707 to 1,842 s each on 16 vCPUs (AMD EPYC).", "HSE06 levels in VASP, 4 runs (98 to 102 atoms): 132 to 309 s each on 16 vCPUs (AMD EPYC).", "r²SCAN optical spectrum in VASP, 4 runs (98 to 102 atoms): 646 to 1,004 s each on 16 vCPUs (AMD EPYC).", "r²SCAN response to a field in VASP (again, by damped steps, as the Born charges had missed their sum rule) (98 atoms): 5,929 s on 16 vCPUs (AMD EPYC)."]}